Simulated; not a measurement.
{"formula": "SbSeS5", "space_group": "P1", "property": "Mössbauer parameters", "of": {"nucleus": "121Sb"}, "method": {"name": "r²SCAN+rVV10", "program": "dft", "known_error": "In our tests its isomer shifts missed 16 measured ones by 0.5 mm/s on average, and its quadrupole couplings missed 83 measured ones of various elements, three of them Sb's, by 10% in the median."}, "notes": ["The parameters are for atoms at rest. Velocities are for the γ ray of 37.13 keV. The coupling is eQVzz, for the ground level's tabulated quadrupole moment Q of −543 mb (Stone, IAEA, INDC(NDS)-0833, 2021). A site's number counts its element's sites in the structure's order.", "The isomer shift is against InSb, from the density at the nucleus by a straight line that is fitted to the measured shifts of 16 sites. In our tests that line put InSb itself at +0.47 mm/s, and not at zero. How well it ranks similar crystals hasn't been tested.", "Spin–orbit coupling is left out, which can move the gradients at and beside Sb. In our tests it moved some heavy elements' by next to nothing, and Bi's in Bi₂Se₃ by over half.", "The remaining notes are on the crystal's structure and ground state.", "The gap in r²SCAN+rVV10 is typically 20 to 30% too narrow, by our tests."], "caution": "The crystal's structure or ground state is in some doubt; see the notes after the results.", "structure": {"cell": {"a": 6.346, "b": 7.174, "c": 9.685, "alpha": 68.86, "beta": 75.93, "gamma": 78.93}, "sites": [["Sb", "1a", 0, 0, 0], ["Sb", "1a", 0.3281, 1.0603, 0.282], ["Se", "1a", 0.1411, 0.1868, 0.5939], ["Se", "1a", 0.8353, 0.6874, 0.5492], ["S", "1a", -0.0565, -0.0406, 0.7675], ["S", "1a", 0.3806, 0.0939, -0.1107], ["S", "1a", 0.5125, 0.9137, 0.0753], ["S", "1a", 0.3535, 0.7039, 0.4556], ["S", "1a", 0.5756, 0.4494, 0.2105], ["S", "1a", 0.4749, 0.6906, 0.6359], ["S", "1a", 0.5967, 0.447, -0.0062], ["S", "1a", 0.6552, 1.1477, 0.3288], ["S", "1a", 0.9225, 0.3727, -0.0781], ["S", "1a", 0.9187, 0.4301, 0.4647]], "relaxed_in": "r²SCAN+rVV10", "starting_structure": "a calculated one from the Alexandria database"}, "values": {"sites": {"Sb1": {"isomer_shift_mm_per_s": -4.08, "quadrupole_coupling_mm_per_s": 11.24, "Vzz_1e21_V_per_m2": -25.6, "asymmetry": 0.29, "Vzz_axis": "at 46° to its shortest bond (to S)"}, "Sb2": {"isomer_shift_mm_per_s": -4.3, "quadrupole_coupling_mm_per_s": 11.74, "Vzz_1e21_V_per_m2": -26.8, "asymmetry": 0.09, "Vzz_axis": "at 57° to its shortest bond (to S)"}}, "mean_isomer_shift_mm_per_s": -4.19}, "ground_state": {"method": "r²SCAN+rVV10", "program": "dft", "energy_above_hull_meV_per_atom": 106, "magnetic_order": "none"}, "notes_on_the_results": {"notes": ["By Löwdin's projections, Sb1's valence shell holds 1.82 s and 2.49 p electrons, of which the p orbital along the axis of Vzz holds 1.02 electrons, and the two across it 0.74 each on average; Sb2's valence shell holds 1.83 s and 2.50 p electrons, of which the p orbital along the axis of Vzz holds 1.03 electrons, and the two across it 0.73 each on average. These counts move charge from anions to cations, so they compare only between sites with like neighbours, and to about 0.03 electron. In our tests such counts followed large changes of a gradient, but not always those of about 10%. In a few test crystals an s electron was worth about −19 mm/s of shift, and a p electron +1.", "The remaining notes are on the crystal's structure and ground state.", "The crystal's relaxation moved far from the starting structure."]}, "run_times": {"this_property": ["r²SCAN+rVV10 single point with electric field gradients (14 atoms, 120 k-points): 18 s on 16 vCPUs (AMD EPYC).", "r²SCAN+rVV10 single point (14 atoms, 120 k-points): 25 s on 16 vCPUs (AMD EPYC).", "Together these used 11 vCPU-minutes."]}}